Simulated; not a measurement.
{"formula": "Fe2RuPt8", "space_group": "C2/m", "property": "orbital make-up of the electronic states", "method": {"name": "r²SCAN, with Löwdin's projections of the states", "program": "our DFT code", "known_error": "In our tests on 61 crystals, our DFT code and VASP agreed within 0.05 eV on a centre and 1 point on a share nine times in ten, but another choice of orbitals often changes a share by 10 to 60% of itself, and typically moves a centre by 0.1 eV, or by 0.3 for an early metal's d and 0.7 for a metal's p."}, "notes": ["Our DFT code projects the states on free atoms' orbitals, made orthogonal by Löwdin's method, and our own script averages over energy, so counts and shares are approximate.", "A shell's centre is the mean energy of the middle 80% of its filled states, over all its element's atoms, and its marks are the means around their 10% and 90% points. Its count includes its share of the bonds, so a formally empty shell has one too.", "Energies are from the Fermi level, and states are counted down to −12 eV. A shell may have gaps between its marks, so its centre is a mean and needn't be a level. Weight in a distant band can pull a mark far out, and the centre too.", "Densities of states are of both spins, and are converged to about 5%, except beside narrow peaks and in dips. Those at the Fermi level are averaged over about 0.1 eV, so beside a steep edge they take in its tail.", "The rest of the states lies in shells that aren't named, such as most elements' outer s, or in no orbital, as between the atoms. Most metals' empty p shells aren't projected on, so their neighbours' counts and shares take in part of that weight.", "These states are calculated without spin–orbit coupling, which would split Pt 5d.", "The remaining notes are on the crystal's structure and ground state.", "r²SCAN puts the magnetic metals Cr, Fe and Co too low in energy beside many of their compounds, so one that has been made can seem unstable, most of all where that element is among its competing phases.", "The magnetic orders were compared without spin–orbit coupling, which is strong on Ru, and can change which is lowest.", "r²SCAN can give a metal moments that are too large, or that the real one lacks, and can choose the wrong order."], "values": {"filled_shells": {"Fe 3d": {"electrons_per_atom": 6.4, "centre_eV": -3.86, "lower_mark_eV": -5.9, "upper_mark_eV": -1.1}, "Ru 4d": {"electrons_per_atom": 7.1, "centre_eV": -2.92, "lower_mark_eV": -6.0, "upper_mark_eV": -0.5}, "Pt 5d": {"electrons_per_atom": 9.0, "centre_eV": -3.57, "lower_mark_eV": -6.2, "upper_mark_eV": -0.9}}, "states_at_the_fermi_level_per_eV_per_atom": 0.79, "mean_states_per_eV_per_atom_in_ranges_from_the_fermi_level": {"−1.5 to 0 eV": 1.04, "−0.3 to 0 eV": 0.91, "0 to 0.3 eV": 0.71, "0 to 1.5 eV": 0.86}, "shares_at_the_fermi_level_percent": {"Pt 5d": 61, "Fe 3d": 16, "Ru 4d": 13, "the rest": 10}, "states_at_the_fermi_level_per_eV_per_atom_of_its_element": {"Fe 3d": 0.69, "Ru 4d": 1.17, "Pt 5d": 0.67}}, "structure": {"cell": {"a": 13.998, "b": 3.918, "c": 6.177, "beta": 105.88}, "sites": [["Fe", "4i", 0.2769, 0, 0.3561], ["Ru", "2a", 0, 0, 0], ["Pt", "4i", 0.1001, 0, 0.4554], ["Pt", "4i", 0.1814, 0, 0.9155], ["Pt", "4i", 0.3582, 0, 0.8042], ["Pt", "4i", 0.4541, 0, 0.2709]], "relaxed_in": "r²SCAN", "starting_structure": "a calculated one from the Alexandria database"}, "ground_state": {"method": "r²SCAN", "program": "our DFT code", "energy_above_hull_meV_per_atom": 68, "magnetic_order": "ferromagnetic"}, "notes_on_the_results": {"notes": ["Within 1.5 eV of the Fermi level the density of states, per eV and atom and averaged over about 0.1 eV, is highest (1.23) at the lower end of that range. Within 1.5 eV of the Fermi level it is lowest (0.70) at +0.15 eV."]}, "run_times": {"this_property": ["Our DFT code, r²SCAN single point with density of states (11 atoms, 600 k-points, 3,564-point k-mesh for the density of states, spin-polarised): 8.0 min on 16 vCPUs (Intel Xeon)."]}}